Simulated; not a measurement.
{"material": "amorphous B₂Sr₂O₅ on 4H-SiC", "family": "amorphous insulators on GaN and silicon carbide", "design": {"channel": "4H-SiC", "host": "Sr", "guest": "B", "share": 0.5, "nitrogen": 0}, "what": "one periodic stack of amorphous B₂Sr₂O₅ and 4H-SiC(0001), with two interfaces", "formula": "Sr24B24C120H24O72Si120", "method": "Quenched from the melt with the learned potential PET-MAD, and partly relaxed in r²SCAN with the channel's inner planes held. The barriers use this stack's line-up, HSE06 edges for the channel, and dielectric-dependent PBE0 edges for the vibrating glass. The channel is two mirrored halves, whose backs are capped with hydrogen and face each other across a gap.", "check_against_measurements": {"summary": "Barriers for holes were compared with 18 photoemission values from three groups, mostly of simple oxides on GaN. A change of insulator within one group's values was 0.63 eV off, against 1.03 eV for predicting no change, but among the metal oxides alone it was hardly better than predicting no change. Barriers for electrons failed the same check (1.6 eV off, no better than no change), and oxynitrides, the interface's own dipole and the other properties are unchecked.", "properties": {"barrier for holes": {"bar": "missed, with an error in a change of 0.63 eV, where 0.5 was allowed and predicting no change gives 1.03", "least_change_taken_as_resolved": "0.65 eV"}}, "failed": {"barrier for electrons": "an error in a change of 1.63 eV, against a bar of 0.50 and 1.60 for predicting no change"}}, "known_limit": "Against 12 measured cases on GaN and SiC, ten of this method's conduction edges were within about 0.8 eV, as often high as low. MgO's was about 3 eV too low, and that of an oxide of Al and Ti 1.5 eV too high. So a change in the barrier for electrons between insulators was no better than predicting none.", "caveats": ["By our own rule, a cell is partly crystallised if its cations' strongest Bragg peak is over half a perfect crystal's. Glassy ones have 0.15 to 0.4 of it, and some lie between.", "The hybrid's gaps of these glasses can miss those of real films by about 2 eV either way. Silica's is 9.9 eV against a measured 8.9 (Afanas'ev and Stesmans, 2000), and MgO's barriers on GaN are 2.3 eV for holes and 0.1 for electrons, against a measured 1.2 and 2.8 (Supardan and colleagues, 2019)."], "quench_ps": 13.8, "partly_crystallised": false, "strongest_bragg_peak_of_the_cations": 0.163, "barriers_ev": {"electrons": 0.781, "holes": 2.811}, "r2scan_gap_at_one_k_point_ev": 1.789, "largest_force_left_ev_angstrom": 0.101, "structure_from_learned_potential": {"lattice_angstrom": [[9.228, 5.328, 0.0], [-9.228, 5.328, 0.0], [0.0, 0.0, 49.044]], "sites_fractional": [["Si", 0.0014, 0.5085, 0.5617], ["Si", 0.1717, 0.8388, 0.5579], ["Si", 0.9982, 0.997, 0.5607], ["Si", 0.1714, 0.3408, 0.5618], ["Si", 0.3376, 0.6749, 0.5623], ["Si", 0.3321, 0.1716, 0.5504], ["Si", 0.5025, 0.5117, 0.5577], ["Si", 0.67, 0.8328, 0.5583], ["Si", 0.4985, 0.0061, 0.5588], ["Si", 0.664, 0.3363, 0.5604], ["Si", 0.8257, 0.6639, 0.5557], ["Si", 0.832, 0.1666, 0.5615], ["C", 0.1702, 0.6716, 0.5471], ["C", 0.3345, 0.0048, 0.5443], ["C", 0.1634, 0.1685, 0.5467], ["C", 0.3334, 0.5061, 0.5469], ["C", 0.503, 0.8398, 0.5473], ["C", 0.4993, 0.3395, 0.5459], ["C", 0.6651, 0.6698, 0.5429], ["C", 0.8352, 0.0022, 0.5468], ["C", 0.6663, 0.1698, 0.5471], ["C", 0.832, 0.4991, 0.546], ["C", 0.0009, 0.8329, 0.5464], ["C", 0.0009, 0.3371, 0.5486], ["Si", 0.1669, 0.6666, 0.5082], ["Si", 0.3336, 0.9999, 0.506], ["Si", 0.1648, 0.1671, 0.5072], ["Si", 0.3327, 0.5018, 0.5082], ["Si", 0.5006, 0.8342, 0.5082], ["Si", 0.501, 0.3353, 0.5067], ["Si", 0.666, 0.6675, 0.5061], ["Si", 0.8335, 0.0004, 0.5081], ["Si", 0.6675, 0.1672, 0.5082], ["Si", 0.8337, 0.499, 0.5077], ["Si", 0.9999, 0.833, 0.5076], ["Si", 0.0002, 0.3345, 0.509], ["C", 0.1667, 0.5, 0.4947], ["C", 0.3333, 0.8333, 0.4947], ["C", 0.1667, 1.0, 0.4947], ["C", 0.3333, 0.3333, 0.4947], ["C", 0.5, 0.6667, 0.4947], ["C", 0.5, 0.1667, 0.4947], ["C", 0.6667, 0.5, 0.4947], ["C", 0.8333, 0.8333, 0.4947], ["C", 0.6667, 1.0, 0.4947], ["C", 0.8333, 0.3333, 0.4947], ["C", 0.0, 0.6667, 0.4947], ["C", 0.0, 0.1667, 0.4947], ["Si", 0.1667, 0.5, 0.4561], ["Si", 0.3333, 0.8333, 0.4561], ["Si", 0.1667, 1.0, 0.4561], ["Si", 0.3333, 0.3333, 0.4561], ["Si", 0.5, 0.6667, 0.4561], ["Si", 0.5, 0.1667, 0.4561], ["Si", 0.6667, 0.5, 0.4561], ["Si", 0.8333, 0.8333, 0.4561], ["Si", 0.6667, 1.0, 0.4561], ["Si", 0.8333, 0.3333, 0.4561], ["Si", 0.0, 0.6667, 0.4561], ["Si", 0.0, 0.1667, 0.4561], ["C", 0.1667, 0.6667, 0.4432], ["C", 0.3333, 0.0, 0.4432], ["C", 0.1667, 0.1667, 0.4432], ["C", 0.3333, 0.5, 0.4432], ["C", 0.5, 0.8333, 0.4432], ["C", 0.5, 0.3333, 0.4432], ["C", 0.6667, 0.6667, 0.4432], ["C", 0.8333, 0.0, 0.4432], ["C", 0.6667, 0.1667, 0.4432], ["C", 0.8333, 0.5, 0.4432], ["C", 0.0, 0.8333, 0.4432], ["C", 0.0, 0.3333, 0.4432], ["Si", 0.1667, 0.6667, 0.4047], ["Si", 0.3333, 0.0, 0.4047], ["Si", 0.1667, 0.1667, 0.4047], ["Si", 0.3333, 0.5, 0.4047], ["Si", 0.5, 0.8333, 0.4047], ["Si", 0.5, 0.3333, 0.4047], ["Si", 0.6667, 0.6667, 0.4047], ["Si", 0.8333, 0.0, 0.4047], ["Si", 0.6667, 0.1667, 0.4047], ["Si", 0.8333, 0.5, 0.4047], ["Si", 0.0, 0.8333, 0.4047], ["Si", 0.0, 0.3333, 0.4047], ["C", 1.0, 0.5, 0.392], ["C", 0.1667, 0.8333, 0.392], ["C", 0.0, 0.0, 0.392], ["C", 0.1667, 0.3333, 0.392], ["C", 0.3333, 0.6667, 0.392], ["C", 0.3333, 0.1667, 0.392], ["C", 0.5, 0.5, 0.392], ["C", 0.6667, 0.8333, 0.392], ["C", 0.5, 1.0, 0.392], ["C", 0.6667, 0.3333, 0.392], ["C", 0.8333, 0.6667, 0.392], ["C", 0.8333, 0.1667, 0.392], ["Si", 1.0, 0.5, 0.3534], ["Si", 0.1667, 0.8333, 0.3534], ["Si", 0.0, 0.0, 0.3534], ["Si", 0.1667, 0.3333, 0.3534], ["Si", 0.3333, 0.6667, 0.3534], ["Si", 0.3333, 0.1667, 0.3534], ["Si", 0.5, 0.5, 0.3534], ["Si", 0.6667, 0.8333, 0.3534], ["Si", 0.5, 1.0, 0.3534], ["Si", 0.6667, 0.3333, 0.3534], ["Si", 0.8333, 0.6667, 0.3534], ["Si", 0.8333, 0.1667, 0.3534], ["C", 0.1667, 0.6667, 0.3406], ["C", 0.3333, 0.0, 0.3406], ["C", 0.1667, 0.1667, 0.3406], ["C", 0.3333, 0.5, 0.3406], ["C", 0.5, 0.8333, 0.3406], ["C", 0.5, 0.3333, 0.3406], ["C", 0.6667, 0.6667, 0.3406], ["C", 0.8333, 0.0, 0.3406], ["C", 0.6667, 0.1667, 0.3406], ["C", 0.8333, 0.5, 0.3406], ["C", 0.0, 0.8333, 0.3406], ["C", 0.0, 0.3333, 0.3406], ["H", 0.1667, 0.6667, 0.3187], ["H", 0.3333, 0.0, 0.3187], ["H", 0.1667, 0.1667, 0.3187], ["H", 0.3333, 0.5, 0.3187], ["H", 0.5, 0.8333, 0.3187], ["H", 0.5, 0.3333, 0.3187], ["H", 0.6667, 0.6667, 0.3187], ["H", 0.8333, 0.0, 0.3187], ["H", 0.6667, 0.1667, 0.3187], ["H", 0.8333, 0.5, 0.3187], ["H", 0.0, 0.8333, 0.3187], ["H", 0.0, 0.3333, 0.3187], ["Si", 0.0013, 0.4966, 0.0003], ["Si", 0.1618, 0.8313, 0.0007], ["Si", 1.0, 0.0008, 0.9971], ["Si", 0.1636, 0.3382, 0.9997], ["Si", 0.3381, 0.6719, 1.0], ["Si", 0.3367, 0.1724, 0.0007], ["Si", 0.5002, 0.4953, 0.9995], ["Si", 0.6615, 0.8354, 0.9989], ["Si", 0.4987, 0.9958, 0.0008], ["Si", 0.6618, 0.331, 0.0001], ["Si", 0.8397, 0.6702, 0.0001], ["Si", 0.8337, 0.1686, 0.9985], ["C", 0.1673, 0.6666, 0.0125], ["C", 0.3312, 0.0, 0.0119], ["C", 0.1663, 0.1699, 0.0113], ["C", 0.3353, 0.5019, 0.0118], ["C", 0.5001, 0.8334, 0.0146], ["C", 0.5007, 0.3343, 0.0146], ["C", 0.6677, 0.6674, 0.0106], ["C", 0.8324, 0.9993, 0.0113], ["C", 0.6648, 0.1659, 0.0125], ["C", 0.8335, 0.499, 0.0117], ["C", 0.0001, 0.8362, 0.0135], ["C", 0.9988, 0.3327, 0.0138], ["Si", 0.1669, 0.6666, 0.0512], ["Si", 0.3329, 0.0, 0.0511], ["Si", 0.166, 0.1671, 0.0506], ["Si", 0.3338, 0.5003, 0.0509], ["Si", 0.5004, 0.8334, 0.052], ["Si", 0.5001, 0.3335, 0.052], ["Si", 0.6669, 0.6672, 0.0505], ["Si", 0.8332, 0.9998, 0.0503], ["Si", 0.6665, 0.1665, 0.051], ["Si", 0.8334, 0.4996, 0.051], ["Si", 0.9998, 0.8342, 0.0514], ["Si", 0.9996, 0.3328, 0.0515], ["C", 0.1667, 0.5, 0.0641], ["C", 0.3333, 0.8333, 0.0641], ["C", 0.1667, 1.0, 0.0641], ["C", 0.3333, 0.3333, 0.0641], ["C", 0.5, 0.6667, 0.0641], ["C", 0.5, 0.1667, 0.0641], ["C", 0.6667, 0.5, 0.0641], ["C", 0.8333, 0.8333, 0.0641], ["C", 0.6667, 1.0, 0.0641], ["C", 0.8333, 0.3333, 0.0641], ["C", 0.0, 0.6667, 0.0641], ["C", 0.0, 0.1667, 0.0641], ["Si", 0.1667, 0.5, 0.1027], ["Si", 0.3333, 0.8333, 0.1027], ["Si", 0.1667, 1.0, 0.1027], ["Si", 0.3333, 0.3333, 0.1027], ["Si", 0.5, 0.6667, 0.1027], ["Si", 0.5, 0.1667, 0.1027], ["Si", 0.6667, 0.5, 0.1027], ["Si", 0.8333, 0.8333, 0.1027], ["Si", 0.6667, 1.0, 0.1027], ["Si", 0.8333, 0.3333, 0.1027], ["Si", 0.0, 0.6667, 0.1027], ["Si", 0.0, 0.1667, 0.1027], ["C", 0.1667, 0.6667, 0.1155], ["C", 0.3333, 0.0, 0.1155], ["C", 0.1667, 0.1667, 0.1155], ["C", 0.3333, 0.5, 0.1155], ["C", 0.5, 0.8333, 0.1155], ["C", 0.5, 0.3333, 0.1155], ["C", 0.6667, 0.6667, 0.1155], ["C", 0.8333, 0.0, 0.1155], ["C", 0.6667, 0.1667, 0.1155], ["C", 0.8333, 0.5, 0.1155], ["C", 0.0, 0.8333, 0.1155], ["C", 0.0, 0.3333, 0.1155], ["Si", 0.1667, 0.6667, 0.154], ["Si", 0.3333, 0.0, 0.154], ["Si", 0.1667, 0.1667, 0.154], ["Si", 0.3333, 0.5, 0.154], ["Si", 0.5, 0.8333, 0.154], ["Si", 0.5, 0.3333, 0.154], ["Si", 0.6667, 0.6667, 0.154], ["Si", 0.8333, 0.0, 0.154], ["Si", 0.6667, 0.1667, 0.154], ["Si", 0.8333, 0.5, 0.154], ["Si", 0.0, 0.8333, 0.154], ["Si", 0.0, 0.3333, 0.154], ["C", 1.0, 0.5, 0.1667], ["C", 0.1667, 0.8333, 0.1667], ["C", 0.0, 0.0, 0.1667], ["C", 0.1667, 0.3333, 0.1667], ["C", 0.3333, 0.6667, 0.1667], ["C", 0.3333, 0.1667, 0.1667], ["C", 0.5, 0.5, 0.1667], ["C", 0.6667, 0.8333, 0.1667], ["C", 0.5, 1.0, 0.1667], ["C", 0.6667, 0.3333, 0.1667], ["C", 0.8333, 0.6667, 0.1667], ["C", 0.8333, 0.1667, 0.1667], ["Si", 1.0, 0.5, 0.2054], ["Si", 0.1667, 0.8333, 0.2054], ["Si", 0.0, 0.0, 0.2054], ["Si", 0.1667, 0.3333, 0.2054], ["Si", 0.3333, 0.6667, 0.2054], ["Si", 0.3333, 0.1667, 0.2054], ["Si", 0.5, 0.5, 0.2054], ["Si", 0.6667, 0.8333, 0.2054], ["Si", 0.5, 1.0, 0.2054], ["Si", 0.6667, 0.3333, 0.2054], ["Si", 0.8333, 0.6667, 0.2054], ["Si", 0.8333, 0.1667, 0.2054], ["C", 0.1667, 0.6667, 0.2182], ["C", 0.3333, 0.0, 0.2182], ["C", 0.1667, 0.1667, 0.2182], ["C", 0.3333, 0.5, 0.2182], ["C", 0.5, 0.8333, 0.2182], ["C", 0.5, 0.3333, 0.2182], ["C", 0.6667, 0.6667, 0.2182], ["C", 0.8333, 0.0, 0.2182], ["C", 0.6667, 0.1667, 0.2182], ["C", 0.8333, 0.5, 0.2182], ["C", 0.0, 0.8333, 0.2182], ["C", 0.0, 0.3333, 0.2182], ["H", 0.1667, 0.6667, 0.24], ["H", 0.3333, 0.0, 0.24], ["H", 0.1667, 0.1667, 0.24], ["H", 0.3333, 0.5, 0.24], ["H", 0.5, 0.8333, 0.24], ["H", 0.5, 0.3333, 0.24], ["H", 0.6667, 0.6667, 0.24], ["H", 0.8333, 0.0, 0.24], ["H", 0.6667, 0.1667, 0.24], ["H", 0.8333, 0.5, 0.24], ["H", 0.0, 0.8333, 0.24], ["H", 0.0, 0.3333, 0.24], ["O", 0.8141, 0.9275, 0.8363], ["B", 0.4487, 0.6407, 0.6831], ["O", 0.6686, 0.787, 0.7991], ["B", 0.8772, 0.711, 0.8483], ["O", 0.2055, 0.1651, 0.7109], ["O", 0.7508, 0.4827, 0.7188], ["Sr", 0.3219, 0.0133, 0.7737], ["O", 0.6225, 0.1154, 0.6566], ["O", 0.2131, 0.7993, 0.6669], ["O", 0.4836, 0.8526, 0.9276], ["O", 0.1875, 0.3376, 0.5943], ["O", 0.0082, 0.779, 0.9261], ["O", 0.1515, 0.476, 0.7164], ["O", 0.4784, 0.8974, 0.7775], ["B", 0.5967, 0.0337, 0.777], ["O", 0.1316, 0.9515, 0.8124], ["O", 0.5068, 0.8507, 0.8799], ["Sr", 0.1915, 0.5771, 0.6345], ["O", 0.753, 0.6939, 0.7364], ["B", 0.8004, 0.5945, 0.7376], ["O", 0.1377, 0.8191, 0.967], ["O", 0.3975, 0.6669, 0.7091], ["O", 0.6767, 0.9786, 0.7248], ["O", 0.0303, 0.0902, 0.8587], ["O", 0.0881, 0.4327, 0.9254], ["Sr", 0.2409, 0.0428, 0.6723], ["B", 0.1904, 0.0562, 0.7287], ["O", 0.7999, 0.3941, 0.8252], ["O", 0.7481, 0.0067, 0.8966], ["Sr", 0.5675, 0.8961, 0.6246], ["O", 0.7916, 0.6564, 0.588], ["O", 0.8396, 0.1843, 0.9664], ["B", 0.9274, 0.9513, 0.8538], ["Sr", 0.9425, 0.5326, 0.9051], ["O", 0.4633, 0.7359, 0.6633], ["O", 0.6856, 0.6598, 0.6296], ["Sr", 0.8159, 0.3439, 0.6252], ["O", 0.8516, 0.2318, 0.7358], ["O", 0.8919, 0.6031, 0.7585], ["B", 0.6422, 0.9839, 0.8793], ["O", 0.2518, 0.0831, 0.8552], ["O", 0.972, 0.4327, 0.8603], ["O", 0.0042, 0.8318, 0.6682], ["O", 0.1167, 0.0395, 0.7531], ["Sr", 0.7716, 0.358, 0.7741], ["O", 0.8699, 0.684, 0.9665], ["Sr", 0.8759, 0.2029, 0.839], ["B", 0.7498, 0.8, 0.8201], ["B", 0.8929, 0.4737, 0.8455], ["O", 0.486, 0.1723, 0.688], ["O", 0.0034, 0.5313, 0.5944], ["B", 0.2448, 0.012, 0.8297], ["O", 0.6552, 0.3584, 0.6592], ["O", 0.9056, 0.6072, 0.8557], ["O", 0.627, 0.8324, 0.9656], ["O", 0.4989, 0.4628, 0.9663], ["O", 0.2597, 0.9798, 0.7239], ["O", 0.6693, 0.3092, 0.8989], ["B", 0.6284, 0.395, 0.9129], ["Sr", 0.3221, 0.4307, 0.9237], ["Sr", 0.5454, 0.2393, 0.854], ["O", 0.1552, 0.3637, 0.9664], ["Sr", 0.5075, 0.8864, 0.8268], ["B", 0.67, 0.6666, 0.6017], ["O", 0.0028, 0.9885, 0.5932], ["Sr", 0.9342, 0.8249, 0.7767], ["Sr", 0.5668, 0.7448, 0.7513], ["O", 0.3463, 0.4848, 0.7425], ["O", 0.4687, 0.3706, 0.8201], ["Sr", 0.6741, 0.1319, 0.9323], ["O", 0.364, 0.1989, 0.9674], ["O", 0.7083, 0.5387, 0.9127], ["B", 0.4924, 0.778, 0.9053], ["B", 0.0663, 0.7423, 0.6668], ["O", 0.0085, 0.9937, 0.9645], ["Sr", 0.4764, 0.3613, 0.718], ["B", 0.2917, 0.5371, 0.7231], ["B", 0.5892, 0.2139, 0.6678], ["O", 0.0103, 0.3446, 0.6515], ["O", 0.53, 0.5405, 0.5905], ["B", 0.5019, 0.3294, 0.9572], ["O", 0.3246, 0.0792, 0.6221], ["O", 0.6303, 0.3244, 0.9669], ["B", 0.4793, 0.3436, 0.7959], ["O", 0.4931, 0.3066, 0.7716], ["O", 0.214, 0.1946, 0.8937], ["Sr", 0.0927, 0.2564, 0.7411], ["O", 0.6467, 0.0767, 0.8593], ["O", 0.6745, 0.8043, 0.5914], ["O", 0.3759, 0.0214, 0.8239], ["O", 0.4634, 0.0114, 0.5922], ["Sr", 0.201, 0.0371, 0.9324], ["O", 0.3628, 0.6972, 0.9668], ["O", 0.3498, 0.6932, 0.5948], ["Sr", 0.0109, 0.1692, 0.6238], ["B", 0.1696, 0.1265, 0.8702], ["Sr", 0.4484, 0.9215, 0.697], ["B", 0.4864, 0.8306, 0.9567], ["Sr", 0.492, 0.3722, 0.6254], ["O", 0.6415, 0.3341, 0.5925], ["B", 0.3316, 0.9948, 0.603], ["O", 0.8187, 0.1524, 0.5945], ["O", 0.6918, 0.1001, 0.7976], ["Sr", 0.9262, 0.4026, 0.6935], ["Sr", 0.7461, 0.6266, 0.6762], ["Sr", 0.7553, 0.7726, 0.9269], ["O", 0.799, 0.7022, 0.8251], ["B", 0.7199, 0.1079, 0.7362], ["O", 0.4986, 0.6576, 0.9064], ["O", 0.4934, 0.3181, 0.9278], ["O", 0.9723, 0.6006, 0.6592], ["O", 0.4928, 0.9659, 0.9678], ["B", 0.0044, 0.7608, 0.9532], ["O", 0.6099, 0.1175, 0.753], ["O", 0.9311, 0.8345, 0.8644], ["O", 0.4771, 0.5301, 0.6822], ["B", 0.0781, 0.4229, 0.9523], ["O", 0.0138, 0.49, 0.9668], ["O", 0.2047, 0.8769, 0.5913], ["Sr", 0.9771, 0.7763, 0.6181]]}, "structure_after_r2scan": {"lattice_angstrom": [[9.228, 5.328, 0.0], [-9.228, 5.328, 0.0], [0.0, 0.0, 49.044]], "sites_fractional": [["Si", 0.0002, 0.5056, 0.5614], ["Si", 0.1715, 0.8364, 0.5575], ["Si", 0.9984, 0.9934, 0.5603], ["Si", 0.1699, 0.3386, 0.5617], ["Si", 0.3365, 0.6716, 0.5618], ["Si", 0.3322, 0.17, 0.5511], ["Si", 0.5022, 0.5089, 0.5578], ["Si", 0.6705, 0.8307, 0.5584], ["Si", 0.4993, 0.0041, 0.5585], ["Si", 0.6644, 0.3341, 0.5602], ["Si", 0.8256, 0.6617, 0.5555], ["Si", 0.832, 0.1638, 0.5609], ["C", 0.1694, 0.669, 0.5469], ["C", 0.3347, 0.0035, 0.5444], ["C", 0.1635, 0.1669, 0.5469], ["C", 0.3331, 0.5034, 0.547], ["C", 0.503, 0.8375, 0.5474], ["C", 0.4996, 0.3376, 0.546], ["C", 0.6648, 0.6677, 0.543], ["C", 0.8354, 0.9998, 0.5466], ["C", 0.6666, 0.1681, 0.547], ["C", 0.8319, 0.4975, 0.5459], ["C", 0.0006, 0.8302, 0.546], ["C", 0.0003, 0.3352, 0.5484], ["Si", 0.1666, 0.666, 0.5082], ["Si", 0.3337, 1.0, 0.506], ["Si", 0.165, 0.1669, 0.5072], ["Si", 0.3327, 0.5012, 0.5082], ["Si", 0.501, 0.834, 0.5082], ["Si", 0.5006, 0.3348, 0.5068], ["Si", 0.6658, 0.6671, 0.5061], ["Si", 0.8335, 0.9998, 0.5081], ["Si", 0.6675, 0.1669, 0.5081], ["Si", 0.8336, 0.4986, 0.5077], ["Si", 0.9998, 0.8322, 0.5074], ["Si", 0.0001, 0.3342, 0.509], ["C", 0.1667, 0.5, 0.4947], ["C", 0.3333, 0.8333, 0.4947], ["C", 0.1667, 1.0, 0.4947], ["C", 0.3333, 0.3333, 0.4947], ["C", 0.5, 0.6667, 0.4947], ["C", 0.5, 0.1667, 0.4947], ["C", 0.6667, 0.5, 0.4947], ["C", 0.8333, 0.8333, 0.4947], ["C", 0.6667, 1.0, 0.4947], ["C", 0.8333, 0.3333, 0.4947], ["C", 0.0, 0.6667, 0.4947], ["C", 0.0, 0.1667, 0.4947], ["Si", 0.1667, 0.5, 0.4561], ["Si", 0.3333, 0.8333, 0.4561], ["Si", 0.1667, 1.0, 0.4561], ["Si", 0.3333, 0.3333, 0.4561], ["Si", 0.5, 0.6667, 0.4561], ["Si", 0.5, 0.1667, 0.4561], ["Si", 0.6667, 0.5, 0.4561], ["Si", 0.8333, 0.8333, 0.4561], ["Si", 0.6667, 1.0, 0.4561], ["Si", 0.8333, 0.3333, 0.4561], ["Si", 0.0, 0.6667, 0.4561], ["Si", 0.0, 0.1667, 0.4561], ["C", 0.1667, 0.6667, 0.4432], ["C", 0.3333, 0.0, 0.4432], ["C", 0.1667, 0.1667, 0.4432], ["C", 0.3333, 0.5, 0.4432], ["C", 0.5, 0.8333, 0.4432], ["C", 0.5, 0.3333, 0.4432], ["C", 0.6667, 0.6667, 0.4432], ["C", 0.8333, 0.0, 0.4432], ["C", 0.6667, 0.1667, 0.4432], ["C", 0.8333, 0.5, 0.4432], ["C", 0.0, 0.8333, 0.4432], ["C", 0.0, 0.3333, 0.4432], ["Si", 0.1667, 0.6667, 0.4047], ["Si", 0.3333, 0.0, 0.4047], ["Si", 0.1667, 0.1667, 0.4047], ["Si", 0.3333, 0.5, 0.4047], ["Si", 0.5, 0.8333, 0.4047], ["Si", 0.5, 0.3333, 0.4047], ["Si", 0.6667, 0.6667, 0.4047], ["Si", 0.8333, 0.0, 0.4047], ["Si", 0.6667, 0.1667, 0.4047], ["Si", 0.8333, 0.5, 0.4047], ["Si", 0.0, 0.8333, 0.4047], ["Si", 0.0, 0.3333, 0.4047], ["C", 1.0, 0.5, 0.392], ["C", 0.1667, 0.8333, 0.392], ["C", 0.0, 0.0, 0.392], ["C", 0.1667, 0.3333, 0.392], ["C", 0.3333, 0.6667, 0.392], ["C", 0.3333, 0.1667, 0.392], ["C", 0.5, 0.5, 0.392], ["C", 0.6667, 0.8333, 0.392], ["C", 0.5, 1.0, 0.392], ["C", 0.6667, 0.3333, 0.392], ["C", 0.8333, 0.6667, 0.392], ["C", 0.8333, 0.1667, 0.392], ["Si", 1.0, 0.5, 0.3534], ["Si", 0.1667, 0.8333, 0.3534], ["Si", 0.0, 0.0, 0.3534], ["Si", 0.1667, 0.3333, 0.3534], ["Si", 0.3333, 0.6667, 0.3534], ["Si", 0.3333, 0.1667, 0.3534], ["Si", 0.5, 0.5, 0.3534], ["Si", 0.6667, 0.8333, 0.3534], ["Si", 0.5, 1.0, 0.3534], ["Si", 0.6667, 0.3333, 0.3534], ["Si", 0.8333, 0.6667, 0.3534], ["Si", 0.8333, 0.1667, 0.3534], ["C", 0.1667, 0.6667, 0.3406], ["C", 0.3333, 0.0, 0.3406], ["C", 0.1667, 0.1667, 0.3406], ["C", 0.3333, 0.5, 0.3406], ["C", 0.5, 0.8333, 0.3406], ["C", 0.5, 0.3333, 0.3406], ["C", 0.6667, 0.6667, 0.3406], ["C", 0.8333, 0.0, 0.3406], ["C", 0.6667, 0.1667, 0.3406], ["C", 0.8333, 0.5, 0.3406], ["C", 0.0, 0.8333, 0.3406], ["C", 0.0, 0.3333, 0.3406], ["H", 0.1667, 0.6667, 0.3187], ["H", 0.3333, 0.0, 0.3187], ["H", 0.1667, 0.1667, 0.3187], ["H", 0.3333, 0.5, 0.3187], ["H", 0.5, 0.8333, 0.3187], ["H", 0.5, 0.3333, 0.3187], ["H", 0.6667, 0.6667, 0.3187], ["H", 0.8333, 0.0, 0.3187], ["H", 0.6667, 0.1667, 0.3187], ["H", 0.8333, 0.5, 0.3187], ["H", 0.0, 0.8333, 0.3187], ["H", 0.0, 0.3333, 0.3187], ["Si", 0.0007, 0.4948, 0.0004], ["Si", 0.1616, 0.829, 0.001], ["Si", 0.9993, 0.9982, 0.9975], ["Si", 0.1632, 0.336, 0.0002], ["Si", 0.3375, 0.6699, 0.0], ["Si", 0.3357, 0.1707, 0.0008], ["Si", 0.5002, 0.4938, 0.9994], ["Si", 0.6621, 0.8339, 0.9996], ["Si", 0.499, 0.9945, 0.0006], ["Si", 0.6615, 0.3289, 0.0002], ["Si", 0.8393, 0.6674, 0.0008], ["Si", 0.8346, 0.1671, 0.9989], ["C", 0.167, 0.6647, 0.0125], ["C", 0.3314, 0.9986, 0.0116], ["C", 0.1657, 0.1678, 0.0114], ["C", 0.3353, 0.5003, 0.0117], ["C", 0.4996, 0.8319, 0.0146], ["C", 0.5003, 0.3327, 0.0145], ["C", 0.6676, 0.6658, 0.0107], ["C", 0.8326, 0.9981, 0.0115], ["C", 0.6649, 0.1644, 0.0123], ["C", 0.8328, 0.4965, 0.0119], ["C", 1.0, 0.8341, 0.0137], ["C", 0.9988, 0.3314, 0.014], ["Si", 0.1669, 0.6661, 0.0512], ["Si", 0.3329, 0.9997, 0.051], ["Si", 0.1659, 0.1667, 0.0507], ["Si", 0.3338, 0.5001, 0.0509], ["Si", 0.5002, 0.8333, 0.052], ["Si", 0.4999, 0.3333, 0.052], ["Si", 0.6668, 0.6667, 0.0507], ["Si", 0.8333, 0.9995, 0.0504], ["Si", 0.6664, 0.1661, 0.0509], ["Si", 0.8332, 0.4989, 0.0511], ["Si", 0.9998, 0.8339, 0.0515], ["Si", 0.9996, 0.3327, 0.0516], ["C", 0.1667, 0.5, 0.0641], ["C", 0.3333, 0.8333, 0.0641], ["C", 0.1667, 1.0, 0.0641], ["C", 0.3333, 0.3333, 0.0641], ["C", 0.5, 0.6667, 0.0641], ["C", 0.5, 0.1667, 0.0641], ["C", 0.6667, 0.5, 0.0641], ["C", 0.8333, 0.8333, 0.0641], ["C", 0.6667, 1.0, 0.0641], ["C", 0.8333, 0.3333, 0.0641], ["C", 0.0, 0.6667, 0.0641], ["C", 0.0, 0.1667, 0.0641], ["Si", 0.1667, 0.5, 0.1027], ["Si", 0.3333, 0.8333, 0.1027], ["Si", 0.1667, 1.0, 0.1027], ["Si", 0.3333, 0.3333, 0.1027], ["Si", 0.5, 0.6667, 0.1027], ["Si", 0.5, 0.1667, 0.1027], ["Si", 0.6667, 0.5, 0.1027], ["Si", 0.8333, 0.8333, 0.1027], ["Si", 0.6667, 1.0, 0.1027], ["Si", 0.8333, 0.3333, 0.1027], ["Si", 0.0, 0.6667, 0.1027], ["Si", 0.0, 0.1667, 0.1027], ["C", 0.1667, 0.6667, 0.1155], ["C", 0.3333, 0.0, 0.1155], ["C", 0.1667, 0.1667, 0.1155], ["C", 0.3333, 0.5, 0.1155], ["C", 0.5, 0.8333, 0.1155], ["C", 0.5, 0.3333, 0.1155], ["C", 0.6667, 0.6667, 0.1155], ["C", 0.8333, 0.0, 0.1155], ["C", 0.6667, 0.1667, 0.1155], ["C", 0.8333, 0.5, 0.1155], ["C", 0.0, 0.8333, 0.1155], ["C", 0.0, 0.3333, 0.1155], ["Si", 0.1667, 0.6667, 0.154], ["Si", 0.3333, 0.0, 0.154], ["Si", 0.1667, 0.1667, 0.154], ["Si", 0.3333, 0.5, 0.154], ["Si", 0.5, 0.8333, 0.154], ["Si", 0.5, 0.3333, 0.154], ["Si", 0.6667, 0.6667, 0.154], ["Si", 0.8333, 0.0, 0.154], ["Si", 0.6667, 0.1667, 0.154], ["Si", 0.8333, 0.5, 0.154], ["Si", 0.0, 0.8333, 0.154], ["Si", 0.0, 0.3333, 0.154], ["C", 1.0, 0.5, 0.1667], ["C", 0.1667, 0.8333, 0.1667], ["C", 0.0, 0.0, 0.1667], ["C", 0.1667, 0.3333, 0.1667], ["C", 0.3333, 0.6667, 0.1667], ["C", 0.3333, 0.1667, 0.1667], ["C", 0.5, 0.5, 0.1667], ["C", 0.6667, 0.8333, 0.1667], ["C", 0.5, 1.0, 0.1667], ["C", 0.6667, 0.3333, 0.1667], ["C", 0.8333, 0.6667, 0.1667], ["C", 0.8333, 0.1667, 0.1667], ["Si", 1.0, 0.5, 0.2054], ["Si", 0.1667, 0.8333, 0.2054], ["Si", 0.0, 0.0, 0.2054], ["Si", 0.1667, 0.3333, 0.2054], ["Si", 0.3333, 0.6667, 0.2054], ["Si", 0.3333, 0.1667, 0.2054], ["Si", 0.5, 0.5, 0.2054], ["Si", 0.6667, 0.8333, 0.2054], ["Si", 0.5, 1.0, 0.2054], ["Si", 0.6667, 0.3333, 0.2054], ["Si", 0.8333, 0.6667, 0.2054], ["Si", 0.8333, 0.1667, 0.2054], ["C", 0.1667, 0.6667, 0.2182], ["C", 0.3333, 0.0, 0.2182], ["C", 0.1667, 0.1667, 0.2182], ["C", 0.3333, 0.5, 0.2182], ["C", 0.5, 0.8333, 0.2182], ["C", 0.5, 0.3333, 0.2182], ["C", 0.6667, 0.6667, 0.2182], ["C", 0.8333, 0.0, 0.2182], ["C", 0.6667, 0.1667, 0.2182], ["C", 0.8333, 0.5, 0.2182], ["C", 0.0, 0.8333, 0.2182], ["C", 0.0, 0.3333, 0.2182], ["H", 0.1667, 0.6667, 0.24], ["H", 0.3333, 0.0, 0.24], ["H", 0.1667, 0.1667, 0.24], ["H", 0.3333, 0.5, 0.24], ["H", 0.5, 0.8333, 0.24], ["H", 0.5, 0.3333, 0.24], ["H", 0.6667, 0.6667, 0.24], ["H", 0.8333, 0.0, 0.24], ["H", 0.6667, 0.1667, 0.24], ["H", 0.8333, 0.5, 0.24], ["H", 0.0, 0.8333, 0.24], ["H", 0.0, 0.3333, 0.24], ["O", 0.8051, 0.8983, 0.8357], ["B", 0.437, 0.6024, 0.6803], ["O", 0.6614, 0.7588, 0.7978], ["B", 0.8665, 0.6811, 0.8474], ["O", 0.202, 0.1343, 0.7102], ["O", 0.7458, 0.4506, 0.7179], ["Sr", 0.3144, 0.9789, 0.7715], ["O", 0.6172, 0.0886, 0.6556], ["O", 0.2111, 0.7828, 0.6636], ["O", 0.4927, 0.8481, 0.9275], ["O", 0.1811, 0.3365, 0.5946], ["O", 0.004, 0.7651, 0.9265], ["O", 0.1454, 0.4419, 0.7158], ["O", 0.4681, 0.8615, 0.7763], ["B", 0.588, 0.9974, 0.7762], ["O", 0.1164, 0.9164, 0.8114], ["O", 0.5017, 0.8253, 0.8802], ["Sr", 0.1852, 0.5511, 0.6318], ["O", 0.7454, 0.6598, 0.7355], ["B", 0.7911, 0.5585, 0.7373], ["O", 0.1366, 0.814, 0.9672], ["O", 0.3916, 0.6285, 0.707], ["O", 0.6616, 0.9415, 0.7229], ["O", 0.0215, 0.0592, 0.8582], ["O", 0.0698, 0.4085, 0.9256], ["Sr", 0.2363, 0.0245, 0.6697], ["B", 0.1824, 0.0208, 0.7271], ["O", 0.7894, 0.3598, 0.8259], ["O", 0.7456, 0.0142, 0.8923], ["Sr", 0.5519, 0.8713, 0.6236], ["O", 0.7913, 0.6518, 0.5879], ["O", 0.8445, 0.1822, 0.9667], ["B", 0.9192, 0.9209, 0.8528], ["Sr", 0.9408, 0.5228, 0.9049], ["O", 0.4427, 0.6945, 0.6608], ["O", 0.6892, 0.6548, 0.6298], ["Sr", 0.8107, 0.326, 0.6243], ["O", 0.8423, 0.1928, 0.7344], ["O", 0.8771, 0.5643, 0.759], ["B", 0.6242, 0.9666, 0.8778], ["O", 0.2428, 0.0548, 0.8532], ["O", 0.9746, 0.4147, 0.8595], ["O", 0.0017, 0.8115, 0.6676], ["O", 0.1084, 0.0028, 0.7516], ["Sr", 0.7648, 0.3188, 0.7746], ["O", 0.869, 0.6767, 0.9671], ["Sr", 0.8604, 0.1695, 0.8458], ["B", 0.7416, 0.7721, 0.8191], ["B", 0.8862, 0.4455, 0.8452], ["O", 0.4784, 0.1392, 0.687], ["O", 0.9997, 0.525, 0.5943], ["B", 0.2331, 0.9816, 0.8279], ["O", 0.6484, 0.3316, 0.6592], ["O", 0.8943, 0.5774, 0.855], ["O", 0.6276, 0.8286, 0.9661], ["O", 0.501, 0.4618, 0.966], ["O", 0.2495, 0.9427, 0.722], ["O", 0.656, 0.2882, 0.8978], ["B", 0.6223, 0.3792, 0.9119], ["Sr", 0.3082, 0.4102, 0.9247], ["Sr", 0.5293, 0.2166, 0.853], ["O", 0.1524, 0.3588, 0.9667], ["Sr", 0.49, 0.8521, 0.8257], ["B", 0.6719, 0.662, 0.6017], ["O", 0.0034, 0.9782, 0.5927], ["Sr", 0.9233, 0.7907, 0.7754], ["Sr", 0.5575, 0.7099, 0.7498], ["O", 0.3418, 0.449, 0.741], ["O", 0.4482, 0.3416, 0.8173], ["Sr", 0.6815, 0.1249, 0.9325], ["O", 0.3617, 0.1978, 0.9673], ["O", 0.7089, 0.5228, 0.9114], ["B", 0.4901, 0.7616, 0.9062], ["B", 0.0636, 0.7223, 0.6657], ["O", 0.0068, 0.9879, 0.9648], ["Sr", 0.4739, 0.3283, 0.716], ["B", 0.2866, 0.5007, 0.7215], ["B", 0.5828, 0.1856, 0.6669], ["O", 0.0047, 0.3232, 0.6513], ["O", 0.5299, 0.5364, 0.5908], ["B", 0.5014, 0.326, 0.9571], ["O", 0.3247, 0.0789, 0.6208], ["O", 0.6287, 0.32, 0.9668], ["B", 0.4661, 0.3109, 0.7937], ["O", 0.4875, 0.2699, 0.7706], ["O", 0.21, 0.1679, 0.8922], ["Sr", 0.0842, 0.2207, 0.7399], ["O", 0.6114, 0.0457, 0.857], ["O", 0.6757, 0.8, 0.5915], ["O", 0.364, 0.9937, 0.8212], ["O", 0.4644, 0.0071, 0.5921], ["Sr", 0.1969, 0.0249, 0.9335], ["O", 0.3633, 0.6956, 0.9668], ["O", 0.347, 0.6869, 0.5944], ["Sr", 0.006, 0.1517, 0.6225], ["B", 0.1622, 0.0972, 0.8691], ["Sr", 0.435, 0.8858, 0.6948], ["B", 0.489, 0.8274, 0.9571], ["Sr", 0.4927, 0.3676, 0.6257], ["O", 0.6429, 0.3311, 0.5925], ["B", 0.3326, 0.9921, 0.6021], ["O", 0.8196, 0.147, 0.5938], ["O", 0.6812, 0.0625, 0.7968], ["Sr", 0.9203, 0.3748, 0.6927], ["Sr", 0.7481, 0.6063, 0.676], ["Sr", 0.7416, 0.741, 0.9306], ["O", 0.7873, 0.6718, 0.8244], ["B", 0.7093, 0.071, 0.7346], ["O", 0.4893, 0.6378, 0.9089], ["O", 0.4904, 0.3119, 0.9275], ["O", 0.9687, 0.5789, 0.66], ["O", 0.4953, 0.9637, 0.9675], ["B", 0.0031, 0.7511, 0.9537], ["O", 0.6028, 0.0825, 0.7522], ["O", 0.9231, 0.8044, 0.8634], ["O", 0.47, 0.4945, 0.6789], ["B", 0.0669, 0.4085, 0.9528], ["O", 0.0113, 0.485, 0.9668], ["O", 0.2061, 0.8728, 0.591], ["Sr", 0.9802, 0.7626, 0.617]]}, "definitions": "The barrier for holes is the channel's valence edge less the insulator's, and that for electrons is the insulator's conduction edge less the channel's. By our own rule, the glass's valence edge passes over one filled level for every 20 anions, which in oxides usually puts it 0.2 to 0.7 eV under the highest, and with nitrogen can put it further. Its conduction edge passes over up to as many empty levels that are spread over fewer than ten atoms.", "run_times": ["r²SCAN and HSE06 on the channel's crystal (8 atoms): 8 s on 16 vCPUs (Intel Xeon).", "melt, quench and vibrations of the glass with PET-MAD, 6 runs (117 atoms): 2,378 to 2,568 s each on 4 vCPUs (AMD EPYC).", "r²SCAN relaxation of the glass in the DFT code, 6 runs (117 atoms): 240 to 799 s each on 16 vCPUs (AMD EPYC, Intel Xeon).", "levels of the glass in the DFT code, once with HSE06 and twice with dielectric-dependent PBE0, 6 runs (117 atoms): 255 to 711 s each on 16 vCPUs (AMD EPYC, Intel Xeon).", "melt and quench of the insulator on the channel with PET-MAD, 10 runs (288 atoms): 840 to 2,467 s each on 16 vCPUs (AMD EPYC, Intel Xeon).", "r²SCAN relaxation of the stack in the DFT code, 10 runs (384 atoms): 297 to 663 s each on 16 vCPUs (AMD EPYC, Intel Xeon)."]}